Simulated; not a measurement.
{"material": "amorphous Ge₇Se₅₅Te₃₈", "nominal_atomic_percent": {"Ge": 7.0, "Se": 55.0, "Te": 38.0}, "how_its_cells_were_made": "A learned potential (a NEP) cooled 6 melts of about 100 atoms (starting temperature 1200 K) at 0.7 K/ps, under 0.3 GPa, and another, PET-MAD, annealed them. VASP, in r²SCAN+rVV10 without spin, then relaxed each glass's atoms and volume at 0 K. The melts were cooled under a load, which was chosen to bring six trial glasses near their measured densities. So fast a quench leaves more disorder than a real glass has, and the composition may really crystallise or unmix.", "cell": "Number 2 of 6. One cell's values scatter about the glass's.", "atoms_in_the_cell": {"Ge": 7, "Se": 55, "Te": 38}, "structure": {"method": "A learned potential's quench, last relaxed in r²SCAN+rVV10 by our DFT code.", "cubic_cell_side_angstrom": 14.924, "positions_angstrom": {"Ge": [[8.29, 4.46, 10.71], [4.17, 4.48, 0.5], [9.38, 13.59, 2.56], [12.35, 11.32, 10.42], [11.58, 14.03, 13.1], [5.93, 11.31, 11.08], [6.85, 4.8, 13.4]], "Se": [[7.4, 12.13, 12.76], [7.32, 11.17, 9.13], [4.97, 6.78, 5.73], [7.94, 0.81, 11.12], [14.46, 8.61, 6.82], [7.55, 8.18, 3.35], [9.6, 2.39, 10.61], [4.88, 14.73, 11.72], [5.03, 6.02, 7.99], [2.84, 9.44, 14.12], [10.93, 4.03, 0.96], [11.64, 6.8, 4.8], [2.12, 12.81, 5.65], [13.96, 6.81, 2.5], [12.15, 9.55, 12.06], [11.79, 5.8, 14.59], [5.35, 6.31, 14.44], [11.68, 10.78, 8.19], [3.97, 12.6, 10.78], [9.69, 0.33, 13.96], [13.83, 0.48, 6.94], [5.48, 5.0, 4.25], [12.06, 12.43, 14.85], [9.82, 12.15, 0.67], [8.99, 1.88, 4.4], [3.64, 3.1, 13.51], [1.24, 6.67, 9.72], [4.99, 9.15, 11.41], [13.26, 9.03, 2.11], [10.76, 12.99, 11.12], [2.32, 5.2, 1.72], [1.98, 1.77, 7.1], [9.41, 12.39, 4.63], [8.79, 5.91, 12.55], [12.01, 6.13, 10.44], [9.83, 14.56, 7.84], [2.28, 10.6, 6.43], [6.07, 3.94, 11.3], [6.6, 0.84, 9.06], [4.49, 14.89, 0.68], [13.51, 7.91, 11.06], [3.03, 6.31, 11.16], [9.91, 3.99, 4.81], [1.46, 5.43, 7.69], [5.66, 3.07, 1.67], [0.3, 0.4, 3.86], [12.94, 12.28, 3.61], [7.42, 2.99, 14.88], [6.87, 7.09, 8.94], [8.76, 9.72, 10.4], [11.43, 3.42, 6.64], [7.09, 14.21, 2.19], [13.37, 0.5, 12.42], [8.62, 5.53, 8.6], [14.57, 12.03, 10.1]], "Te": [[4.75, 10.38, 7.21], [4.19, 2.67, 6.17], [0.24, 4.25, 4.82], [0.92, 13.11, 0.78], [3.28, 9.88, 9.64], [10.29, 8.68, 8.66], [13.55, 14.25, 2.2], [10.86, 9.22, 4.58], [0.37, 10.52, 2.85], [10.27, 2.79, 13.61], [1.73, 7.37, 6.06], [13.99, 1.82, 14.55], [0.47, 9.69, 13.2], [1.78, 4.56, 12.6], [12.68, 1.3, 8.98], [2.62, 14.63, 8.44], [4.65, 8.57, 2.73], [4.2, 0.96, 4.01], [7.66, 5.7, 2.96], [3.08, 12.38, 3.22], [6.37, 11.01, 14.79], [11.24, 13.8, 5.86], [13.15, 2.31, 5.04], [2.67, 0.87, 10.97], [2.09, 8.62, 1.57], [12.78, 6.78, 7.09], [1.31, 2.71, 2.58], [13.04, 4.17, 11.69], [1.82, 0.73, 14.9], [0.13, 12.39, 12.62], [8.44, 8.67, 5.79], [8.33, 1.74, 7.45], [10.61, 0.96, 2.45], [5.42, 11.14, 4.07], [3.99, 12.45, 0.04], [14.77, 2.96, 9.88], [6.36, 14.17, 4.66], [14.31, 5.81, 0.18]]}}, "density": {"method": "The volume that VASP's r²SCAN+rVV10 gave after the learned potential's quench.", "known_error": "It was about 4% under the measured density in 32 chalcogenide glasses and films.", "g_per_cm3": 4.85}, "thermal_conductivity": {"method": "Calculated by the harmonic theory of Allen and Feldman, in r²SCAN+rVV10 without spin, by our plane-wave PAW DFT code. That relaxed the cell's atoms again at its volume, to 0.003 eV/Å, and found its force constants by perturbation theory, at 300 eV and Γ. They were interpolated to 4×4×4 wavevectors, with the long-ranged forces of the Born charges. A mode's diffusivity sums its couplings to the others by the heat flux, and we gave that sum's delta function a Gaussian's standard deviation of 0.31 meV, which is four spacings of the lower half of the modes. The modes have Bose–Einstein statistics, and the structure is frozen at every temperature. Anharmonicity, the long free paths of sound waves, any electrons' heat and a film's interfaces are left out.", "known_error": "It usually reads low, and it failed its check on changes. For about 35 chalcogenide glasses and films at room temperature, it gave a median of about 0.75 of the measured value, and 0.6 to 1.15 for eight in ten. Most bulk selenides read about 0.7, as did Ge₂Sb₂Te₅, the best-measured film, while one laboratory's films and two Te-rich glasses mostly read high. It followed the changes among bulk Ge–Ga–Se glasses, but among like tellurides it did worse than assuming none. Other temperatures are unchecked, and many such glasses soften or crystallise below 600 K.", "at_300_k_w_per_m_k": 0.127, "along_x_y_and_z_at_300_k_w_per_m_k": [0.135, 0.116, 0.13], "by_temperature_w_per_m_k": {"100 K": 0.12, "150 K": 0.124, "200 K": 0.126, "250 K": 0.127, "300 K": 0.127, "400 K": 0.128, "500 K": 0.128, "600 K": 0.128}}, "dielectric_response": {"method": "Perturbation theory in r²SCAN+rVV10 by our DFT code, on one shifted k-point, with the ions' part from the harmonic modes at Γ. One soft mode can dominate that part in a cell.", "known_error": "These weren't checked against measurements, and defect levels in a quenched cell's gap can inflate them. In 99 chalcogenide cells the electronic constant was a median 6% above that of a method in VASP, and the static one 9%. In this cell, the program warned that the k-points may be too few for this response.", "electronic_dielectric_constant": 11.7, "static_dielectric_constant": 20.2, "mean_born_charges_e": {"Ge": 2.59, "Se": -0.78, "Te": 0.66}}, "run_times": ["r²SCAN+rVV10 relaxation, perturbation theory with a field and Allen–Feldman sums in our DFT code (100 atoms): 3,160 s on 16 vCPUs (AMD EPYC)."]}